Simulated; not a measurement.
{"formula": "Fe2(CO3)3", "space_group": "R3", "property": "band gap", "method": {"name": "HSE06, without phonons or spin–orbit coupling", "program": "dft", "known_error": "In our tests on 44 magnetic insulators of 3d metals, HSE06 missed the measured gap, mostly an edge of absorption, by 0.7 eV on average, and was usually too wide."}, "notes": ["Whether the gap is direct is judged in the zone of the magnetic cell, which is twice as large as the crystal's primitive cell and folds its bands.", "Excitations within a partly filled d shell can absorb light far below this gap.", "The remaining notes are on the crystal's structure and ground state.", "r²SCAN+U can choose the wrong magnetic order, or give one to a crystal that really has none."], "structure": {"cell": {"a": 12.268, "c": 7.663}, "sites": [["Fe", "3a", 0, 0, 0], ["Fe", "9b", 0.0417, 0.4584, 0.8715], ["C", "9b", 0.005, 0.2003, 0.8493], ["C", "9b", 0.1812, 0.1304, 0.3294], ["O", "9b", 0.053, 0.3733, 0.4257], ["O", "9b", 0.0516, 0.8176, 0.3251], ["O", "9b", 0.0888, 0.5184, 0.6264], ["O", "9b", 0.1476, 0.0639, 0.8316], ["O", "9b", 0.1508, 0.0567, 0.1941], ["O", "9b", 0.2106, 0.0949, 0.4694]], "relaxed_in": "r²SCAN+U (U = 2.5 eV on Fe)", "starting_structure": "a calculated one from the Materials Project"}, "values": {"band_gap_eV": 3.47, "gap_type": "direct", "least_direct_gap_eV": 3.47, "sizes_of_the_largest_moments_within_atomic_spheres_μB": {"Fe": 4.06}}, "ground_state": {"method": "r²SCAN+U", "program": "dft", "energy_above_hull_meV_per_atom": 55, "band_gap_eV": 2.35, "magnetic_order": "antiferromagnetic"}, "run_times": {"this_property": ["HSE06 single point with band energies (56 atoms, 2×2×2 k-mesh, bands at 3 k-points, spin-polarised): 99 s on 32 vCPUs (AMD EPYC)."]}}